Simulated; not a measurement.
{"formula": "In10SnS14", "space_group": "Pm", "property": "band gap under pressure", "method": {"name": "r²SCAN, from cells of slightly less and more volume with the shape and atoms relaxed, at 0 K", "program": "dft", "known_error": "In our tests of r²SCAN on nine mostly stiff crystals without moments, the gap's dE/d ln V was on average 1.0 eV from the measured one and its dE/dP 7 meV per GPa, though a soft crystal's error per GPa can be many times that."}, "notes": ["The slopes leave out spin–orbit coupling, which can change them.", "The remaining notes are on the crystal's structure and ground state.", "The gap in r²SCAN is typically 20 to 30% too narrow, by our tests."], "caution": "Some of these results are doubtful; see the notes after them.", "values": {"gap_slope_with_pressure_meV_per_GPa": null, "gap_slope_with_log_volume_eV": null, "least_direct_gap_slope_with_log_volume_eV": 1.92, "hydrostatic_bulk_modulus_GPa": 39.2}, "structure": {"cell": {"a": 9.095, "b": 3.908, "c": 17.083, "beta": 101}, "sites": [["In", "1a", 0, 0, 0], ["In", "1a", 0.0162, 0, 0.5114], ["In", "1a", 0.2227, 0, 0.4116], ["In", "1a", 0.3954, 0, 0.661], ["In", "1a", 0.6939, 0, 0.1315], ["In", "1b", 0.0548, 0.5, 0.2067], ["In", "1b", 0.1135, 0.5, 0.7493], ["In", "1b", 0.3665, 0.5, 0.0617], ["In", "1b", 0.6728, 0.5, 0.5584], ["In", "1b", 0.8412, 0.5, 0.8019], ["Sn", "1a", 0.6596, 0, 0.3346], ["S", "1a", 0.1842, 0, 0.1377], ["S", "1a", 0.2899, 0, 0.7882], ["S", "1a", 0.4718, 0, 0.5166], ["S", "1a", 0.4939, 0, 0.0084], ["S", "1a", 0.7772, 0, 0.8828], ["S", "1a", 0.854, 0, 0.6125], ["S", "1a", 0.9001, 0, 0.2625], ["S", "1b", 0.1398, 0.5, 0.9515], ["S", "1b", 0.1864, 0.5, 0.6076], ["S", "1b", 0.2741, 0.5, 0.3286], ["S", "1b", 0.5573, 0.5, 0.195], ["S", "1b", 0.5877, 0.5, 0.6968], ["S", "1b", 0.8011, 0.5, 0.4325], ["S", "1b", 0.8535, 0.5, 0.0771]], "relaxed_in": "r²SCAN", "starting_structure": "a calculated one from the Alexandria database"}, "ground_state": {"method": "r²SCAN", "program": "dft", "energy_above_hull_meV_per_atom": 25, "band_gap_eV": 1.27, "band_gap_with_spin_orbit_eV": 1.26, "magnetic_order": "none"}, "notes_on_the_results": {"notes": ["With 2% less and more volume (steps of 0.02 in ln V), and the shape and atoms relaxed, the pressure changes by +0.86 and −0.71 GPa, which is a bulk modulus of 39.2 GPa. Each 1% of volume changes a by 0.32%, b by 0.26% and c by 0.44%, and the angles too.", "The r²SCAN gap changes by −56 meV when squeezed and by +69 meV when stretched. Those make no single slope, as the bottom of the conduction bands moves to another k-point when stretched. The squeezed side alone gives a dE/d ln V of 2.82 eV and the stretched side 3.46, and neither counts as a result.", "The least direct gap changes by −36 meV when squeezed and by +41 meV when stretched, so its dE/d ln V is 1.92 eV and its dE/dP is −48.9 meV per GPa.", "Its elastic constants didn't settle whether the structure is mechanically stable, and these results are for it with its symmetry kept."]}, "run_times": {"this_property": ["r²SCAN relaxation in a fixed cell, 7 runs (25 atoms, 80 k-points): from 38 s (5 steps) to 2.6 min (7 steps) on 16 vCPUs, summing to 11 min.", "r²SCAN single point with band energies, 3 runs (25 atoms, 16 k-points, bands at 46 k-points): 19 to 34 s each on 16 vCPUs (Intel Xeon), summing to 74 s.", "Together these used 3.3 vCPU-hours."]}}